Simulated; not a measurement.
{"formula": "RbMg4Sb3", "space_group": "P4/mmm", "property": "lattice thermal conductivity", "of": {"temperature_K": 600}, "method": {"name": "the phonons' Boltzmann equation with three-phonon, four-phonon and isotope scattering, and wave-like tunnelling between branches, on forces from r²SCAN+rVV10", "program": "The DFT code, phono3py 4.13 and FourPhonon 1.3, with our own scripts for the force constants", "known_error": "In our tests near 300 K, some in PBEsol, crystals that were too anharmonic for this method or had imaginary modes came out at 0.3 to 4 times the measured value."}, "notes": ["The crystal is taken as perfectly ordered, and any mixing of its elements on one kind of site, as in a solid solution, would usually lower the conductivity, and greatly if their masses differ widely.", "An element's sites are numbered in the order in which the structure lists them.", "Wavevectors q are in the reciprocal axes of the conventional cell.", "The values leave out spin–orbit coupling.", "The remaining notes are on the crystal's structure and ground state.", "Without spin–orbit coupling, a narrow gap in r²SCAN+rVV10 of a compound of Sb, Te, Hg or Tl can be too wide as well as too narrow."], "caution": "Some of these results are doubtful; see the notes after them.", "values": {"conductivity_W_per_m_K": null}, "structure": {"cell": {"a": 4.693, "c": 11.161}, "sites": [["Rb", "1a", 0, 0, 0], ["Mg", "4i", 0, 0.5, 0.3368], ["Sb", "1b", 0, 0, 0.5], ["Sb", "2h", 0.5, 0.5, 0.1981]], "relaxed_in": "r²SCAN+rVV10", "starting_structure": "a calculated one, made by putting other elements into a structure from the Materials Project or the Crystallography Open Database and relaxing it with the learned potential PET-OMat"}, "ground_state": {"method": "r²SCAN+rVV10", "program": "dft", "energy_above_hull_meV_per_atom": 0, "magnetic_order": "none"}, "notes_on_the_results": {"notes": ["The conductivity isn't settled, since in displacements as large as thermal motion's at 600 K the cubic forces are 31.4% of the harmonic ones, and we trust force constants of the lattice at rest only up to 30%. Its phonons' widths are on average 5.0% of their frequencies. The fitted force constants give no imaginary phonon.", "The solution itself came to 0.86 W/(m K), as a mean over directions. That and the figures below may be far off, and count as no values. In our tests, crystals that were too anharmonic mostly came out at 0.4 to 0.9 times their measured conductivities, but CuI at 4 times. The force constants were fitted to the forces in 90 randomly displaced supercells, with Born charges found by perturbation theory with r²SCAN.", "By direction, the solution came to 1.14 W/(m K) in the plane of a and b, and 0.30 along c.", "The heat capacity is 1.33 MJ/(m³ K). In displacements as large as classical thermal motion's, the cubic forces are 31% of the harmonic ones. The strongest bonds set that figure, which says little of a loosely held atom. Over all the modes, most of which carry little heat, the phonons' widths are on average 5.0% of their frequencies, and would be 3.2% without four-phonon scattering. Four-phonon collisions make 29% of the scattering of those that carry the heat.", "Half of the heat is carried by phonons below 53 cm⁻¹, and nine tenths below 237, in a spectrum that reaches 326. Half is carried by free paths of over 3.1 nm, in modes that hold 4.3% of the heat capacity. Half is carried by phonons that are faster than 1.7 km/s, and half by those that live longer than 2.3 ps. These medians follow whichever modes still carry the heat, so more scattering can raise them. Those figures are of the mean over directions. In the worst one, half of the heat is carried by modes that hold 0.11% of the heat capacity, and the carriers' velocities have a median component that way of 1.5 km/s, and their lifetimes a median of 9.3 ps. In the best, those are 3.6%, 1.4 km/s and 2.1 ps.", "By frequency, in steps of 50 cm⁻¹ from zero, the shares of the heat are 49, 22, 4, 6, 13 and 5%, with 1% above 300. By branch, counted from the lowest at each wavevector, the first 6 carry 10, 24, 13, 4, 4 and 5%, and the other 18 together 40%.", "These are the 8 modes with the largest shares of the heat on this mesh of 1,125 wavevectors, each with its number of equivalent wavevectors, its frequency, speed and lifetime, and their joint share: branch 3 at q = (1/15, 0, 0), ×4, 20 cm⁻¹, 4.0 km/s, 23 ps, 4.8%; branch 2 at q = (1/15, 1/15, 0), ×4, 18 cm⁻¹, 2.5 km/s, 64 ps, 4.8%; branch 2 at q = (1/15, 0, 1/5), ×8, 17 cm⁻¹, 2.1 km/s, 42 ps, 4.8%; branch 2 at q = (1/15, 0, 0), ×4, 11 cm⁻¹, 2.2 km/s, 39 ps, 2.5%; branch 2 at q = (2/15, 1/15, 1/5), ×16, 27 cm⁻¹, 2.2 km/s, 8.0 ps, 1.5%; branch 3 at q = (1/15, 1/15, 0), ×4, 26 cm⁻¹, 3.6 km/s, 9.6 ps, 1.4%; branch 3 at q = (1/15, 0, 1/5), ×8, 23 cm⁻¹, 3.1 km/s, 5.3 ps, 1.4%; branch 2 at q = (1/15, 1/15, 1/5), ×8, 19 cm⁻¹, 2.4 km/s, 10 ps, 1.4%. The modes nearest Γ also stand for the longer waves that the mesh misses, so their shares, and those of the lowest frequencies, depend on the mesh. The four-phonon rates are sampled at random, so the lifetime and share of a mode that is scattered mostly that way can be far off.", "It would be 55% higher without four-phonon scattering, 2% higher with one isotope of each element, and 1% lower by relaxation times, which treat every collision as resisting the flow. Tunnelling between modes gives 13% of it, or 0.11 W/(m K), which is left out of the shares of the heat above. Our own correction for the longest sound waves, which phono3py's mesh samples poorly, gives 8% of the conductivity. In grains of 100 nm, whose walls scatter every phonon, it is 0.75 W/(m K), or 87% as much. That includes 0.11 W/(m K) of tunnelling, which was calculated again with the walls' scattering added to the modes' widths. Of the heat in those grains, tunnelling aside, half is carried below 66 cm⁻¹ and nine tenths below 243, and the lowest three branches carry 39%. With tunnelling, the conductivity within such a grain is 1.00 W/(m K) along a, 1.00 along b and 0.24 along c. Tunnelling isn't calculated again for the mean values without four-phonon scattering and with one isotope of each element, but is held at 0.11 W/(m K).", "By the fitted force constants, the lowest optical mode at Γ is 45 cm⁻¹, moving the atoms mostly perpendicular to c, with 83% of its kinetic energy on Rb and 13% on Sb; and the lowest mode of the waves that double the cell, at Z, is 15 cm⁻¹, moving the atoms mostly perpendicular to c, with 79% of its kinetic energy on Sb (50% on Sb2 and 29% on Sb1) and 21% on Mg. Under 40 cm⁻¹ the fit can be off by tens of cm⁻¹, and can hide a weak instability. A mode can be low because its atoms are heavy, so these shares needn't show which atom is held most loosely.", "At 600 K its phonons are strongly damped. Heat then also shifts their frequencies, which is left out, and can change the value by a third or more.", "A separate calculation of its harmonic spectrum, by frozen waves, found no imaginary mode at its own wavevectors."]}, "run_times": {"this_property": ["Drawing of randomly displaced supercells: 1 s on 4 vCPUs (Intel Xeon).", "r²SCAN+rVV10 single point, 94 runs: from 4 s (24 atoms, 12 k-points) to 44 s (40 atoms, 18 k-points) on 16 vCPUs, summing to 17 min.", "r²SCAN DFPT permittivity and Born charges with their ground state (8 atoms, 100 k-points, further k-points of its own for the field's response): 24 s on 16 vCPUs (AMD EPYC).", "phono3py and FourPhonon, phonon Boltzmann transport with three-phonon scattering and randomly sampled four-phonon processes, after a fit of force constants to given forces (8 atoms, 1,125 three-phonon q-points): 2.4 min on 16 vCPUs (AMD EPYC).", "Together these used 5.3 vCPU-hours."]}}